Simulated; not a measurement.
{"formula": "BaCu2Al3", "space_group": "P6/mmm", "property": "orbital make-up of the electronic states", "method": {"name": "r²SCAN, with Löwdin's projections of the states", "program": "our DFT code", "known_error": "In our tests on 61 crystals, our DFT code and VASP agreed within 0.05 eV on a centre and 1 point on a share nine times in ten, but another choice of orbitals often changes a share by 10 to 60% of itself, and typically moves a centre by 0.1 eV, or by 0.3 for an early metal's d and 0.7 for a metal's p."}, "notes": ["Our DFT code projects the states on free atoms' orbitals, made orthogonal by Löwdin's method, and our own script averages over energy, so counts and shares are approximate.", "A shell's centre is the mean energy of the middle 80% of its filled states, over all its element's atoms, and its marks are the means around their 10% and 90% points. Its count includes its share of the bonds, so a formally empty shell has one too.", "Energies are from the Fermi level, and states are counted down to −12 eV, or −17 for Ba 5p and Al 3p. A shell may have gaps between its marks, so its centre is a mean and needn't be a level. Weight in a distant band can pull a mark far out, and the centre too.", "Densities of states are of both spins, and are converged to about 5%, except beside narrow peaks and in dips. Those at the Fermi level are averaged over about 0.1 eV, so beside a steep edge they take in its tail.", "The rest of the states lies in shells that aren't named, such as most elements' outer s, or in no orbital, as between the atoms. Most metals' empty p shells aren't projected on, so their neighbours' counts and shares take in part of that weight.", "The empty d shell of Ba is projected on for the shares, and not for the counts.", "The d shell of Ba is wide enough to take in part of the neighbours' states, so its weight at the Fermi level can be too high.", "These states are calculated without spin–orbit coupling, which would split Ba 5p."], "caution": "The crystal's structure or ground state is in some doubt; see the notes after the results.", "structure": {"cell": {"a": 5.662, "c": 4.144}, "sites": [["Ba", "1a", 0, 0, 0], ["Cu", "2c", "1/3", "2/3", 0], ["Al", "3g", 0.5, 0, 0.5]], "relaxed_in": "r²SCAN", "starting_structure": "a calculated one from the Alexandria database"}, "values": {"filled_shells": {"Ba 5p": {"electrons_per_atom": 5.9, "centre_eV": -12.95, "lower_mark_eV": -13.2, "upper_mark_eV": -10.8}, "Cu 3d": {"electrons_per_atom": 9.7, "centre_eV": -3.26, "lower_mark_eV": -3.9, "upper_mark_eV": -2.5}, "Al 3p": {"electrons_per_atom": 2.6, "centre_eV": -2.81, "lower_mark_eV": -7.4, "upper_mark_eV": -0.4}}, "states_at_the_fermi_level_per_eV_per_atom": 0.33, "mean_states_per_eV_per_atom_in_ranges_from_the_fermi_level": {"−1.5 to 0 eV": 0.49, "−0.3 to 0 eV": 0.37, "0 to 0.3 eV": 0.3, "0 to 1.5 eV": 0.33}, "shares_at_the_fermi_level_percent": {"Al 3p": 56, "Ba 5d": 21, "Cu 3d": 8, "the rest": 15}, "states_at_the_fermi_level_per_eV_per_atom_of_its_element": {"Ba 5d": 0.42, "Cu 3d": 0.079, "Al 3p": 0.36}}, "ground_state": {"method": "r²SCAN", "program": "our DFT code", "energy_above_hull_meV_per_atom": 96, "magnetic_order": "none"}, "notes_on_the_results": {"notes": ["Within 1.5 eV of the Fermi level the density of states, per eV and atom and averaged over about 0.1 eV, is highest (0.68) at −0.75 eV. It stays above half of that from −2.33 to −0.03 eV, which reaches beyond those 1.5 eV. Within 1.5 eV of the Fermi level it is lowest (0.26) at +0.40 eV.", "The remaining notes are on the crystal's structure and ground state.", "The crystal lies 96 meV per atom above another structure of this formula, one from OQMD in space group Cmcm."]}, "run_times": {"this_property": ["Our DFT code, r²SCAN single point with density of states, 2 runs (6 atoms, 441 k-points, 3,136-point k-mesh for the density of states): 33 to 34 s each on 4 vCPUs (Intel Xeon).", "Of these, the runs added for the analysis of the shells (methods run: r²SCAN) used 2.3 vCPU-minutes.", "Of these, the runs added for the analysis of the Fermi level (methods run: r²SCAN) used 2.2 vCPU-minutes.", "A calculation may also rest on runs that weren't added for it."]}}